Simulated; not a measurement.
{"formula": "Ca3Au3Sn", "space_group": "C2/m", "property": "Bader charges", "method": {"name": "r²SCAN, with Bader's analysis of the density", "program": "our DFT code", "known_error": "In our tests on over 100 crystals, our DFT code's and VASP's mean charges of an element differed by 0.01 e in the median, and by about 0.3 e at most, in perchlorates, where our DFT code's match a calculation with all the electrons."}, "notes": ["Sites are numbered by element in the order of the structure's list, and are given only where an element's atoms differ by 0.05 e or more.", "A Bader charge is not an oxidation state: in a salt it's usually smaller, and in an alloy it also counts how the atoms share the space.", "Our own script averages the atoms' charges, and gives any maximum of the density on a bond between two like atoms of a non-metal or metalloid to those atoms.", "Electrons between the atoms, as in an electride, count as an atom's unless the density has a maximum there.", "The values leave out spin–orbit coupling."], "caution": "The crystal's structure or ground state is in some doubt; see the notes after the results.", "values": {"mean_charges_e": {"Ca": 1.41, "Au": -1.35, "Sn": -0.18}, "charges_of_unlike_sites_e": {"Au1": -1.18, "Au2": -1.38, "Au3": -1.5}, "mean_basin_volumes_Å3": {"Ca": 15.0, "Au": 34.7, "Sn": 27.8}}, "structure": {"cell": {"a": 11.366, "b": 4.392, "c": 15.009, "beta": 109.11}, "sites": [["Ca", "4i", 0.019, 0, 0.3836], ["Ca", "4i", 0.1105, 0, 0.9236], ["Ca", "4i", 0.2398, 0, 0.2243], ["Au", "4i", 0.3705, 0, 0.4573], ["Au", "4i", 0.3858, 0, 0.9245], ["Au", "4i", 0.486, 0, 0.7746], ["Sn", "4i", 0.2689, 0, 0.61]], "relaxed_in": "r²SCAN", "starting_structure": "a calculated one from the Alexandria database"}, "ground_state": {"method": "r²SCAN", "program": "our DFT code", "energy_above_hull_meV_per_atom": 76, "magnetic_order": "none"}, "notes_on_the_results": {"notes": ["The remaining notes are on the crystal's structure and ground state.", "The crystal lies 76 meV per atom above another structure of this formula, one built by analogy with a form of Ca₃Au₃In, in space group Pnma."]}, "run_times": {"this_property": ["Our DFT code, r²SCAN single point with Bader charges (14 atoms, 288 k-points): 31 s on 16 vCPUs (Intel Xeon)."]}}